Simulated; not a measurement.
{"formula": "AgInTe2", "space_group": "I-42d", "property": "point defect", "of": {"defect": "Mg on In's site"}, "method": {"name": "r²SCAN+rVV10 supercell at one k-point, searched from several starting structures in PBEsol, corrected for its size, and set against HSE06's band edges", "program": "VASP 6.6.1, with our DFT code for the band edges and the permittivity, and pydefect 0.10.1 for the correction", "known_error": "Twenty-four acceptors' levels were 0.26 eV from measured ones on average, and mostly too deep; formation energies were 0.5 eV off for Schottky and Frenkel pairs, nearly all in halides, and a like calculation of neutral oxygen vacancies was 0.8 eV off."}, "notes": ["Charges from +1 to −1 were calculated, in a supercell of 48 atoms whose images lie 12.1 Å apart. There, at one mean-value k-point, away from Γ, VASP relaxed six defect structures with PBEsol, and then, with r²SCAN+rVV10, the best at each charge that the defect held. A relaxation stops, often at its first step in the second functional, once it is predicted to gain under 4 meV more in the first or 8 meV in the second, and that gain is counted. One that runs out of steps may have up to 50 meV left. The size correction (after Kumagai and Oba) uses a static permittivity of 11.9 to 12.6 by axis.", "Only the nearest neighbours are listed, so longer bonds may be left out.", "The remaining notes are on the crystal's structure and ground state.", "r²SCAN+rVV10 puts Cu's and Ag's filled d levels too high, so such a compound's gap is typically 0.6 to 1.1 eV too narrow, and can close.", "With spin–orbit coupling a gap in r²SCAN+rVV10 is usually too narrow, so it needn't be nearer the real one than the gap without."], "structure": {"cell": {"a": 6.476, "c": 12.758}, "sites": [["Ag", "4a", 0, 0, 0], ["In", "4b", 0, 0, 0.5], ["Te", "8d", 0.2457, 0.25, 0.125]], "relaxed_in": "r²SCAN+rVV10", "starting_structure": "a measured one from the Crystallography Open Database"}, "values": {"host_band_gap_eV": 0.99, "stable_charges": [0, -1], "transition_levels": [{"charges": "0/-1", "above_valence_band_eV": 0.03, "below_conduction_band_eV": 0.96, "kind": "shallow acceptor"}], "formation_energy_with_fermi_level_at_valence_band_top_eV": {"0": 0.72, "-1": 0.75}, "formation_energy_with_fermi_level_in_mid_gap_eV": 0.26, "growth_for_these_energies": {"favours_the_defect": "most", "chemical_potentials_from_elements_at_0_K_eV": {"Mg": -1.97, "In": -1.05}, "in_equilibrium_with": ["solid Ag₂Te from our own calculations", "solid MgTe from the Materials Project", "solid MgTe₂ from the Materials Project"]}}, "ground_state": {"method": "r²SCAN+rVV10", "program": "our DFT code", "energy_above_hull_meV_per_atom": 0, "magnetic_order": "none"}, "notes_on_the_results": {"notes": ["Aligned by the mean electrostatic potential, HSE06's valence-band top lies 0.27 eV below r²SCAN+rVV10's, and its conduction-band bottom 0.18 eV above r²SCAN+rVV10's, whose gap is 0.54 eV with the supercell's settings. These values leave out spin–orbit coupling, which narrows the ground state's gap by 0.19 eV. Unless it is said below, a deep level stays put while those edges move, so its depth changes by that edge's shift.", "The level (0/−1) is shallow: no deeper state of its hole was found by a search that began in PBEsol, and a hydrogen-like model with a calculated band mass of 0.3 free-electron masses binds it by roughly 0.028 eV.", "At a charge of −1, it has 4 Te at 2.77 Å, where In had 4 Te at 2.81 Å.", "With the Fermi level less than 0.24 eV below the conduction-band bottom its energy is below zero, so it would form until it had pushed the Fermi level back."]}, "run_times": {"this_property": ["Our DFT code, r²SCAN single point, 2 runs (8 atoms): 7 s (32 k-points) and 9 s (147 k-points) on 4 vCPUs (Intel Xeon 6975P-C).", "Our DFT code, r²SCAN single point with band energies, 3 runs (8 atoms): from 8 s (5×5×5 k-mesh, bands at 3 k-points) to 17 s (5×5×5 k-mesh, bands at 61 k-points) on 4 vCPUs, summing to 37 s.", "Our DFT code, HSE06 single point, 2 runs (8 atoms, 75 k-points): 43 to 45 s each on 16 vCPUs (AMD EPYC).", "Our DFT code, r²SCAN DFPT Γ-point phonons, permittivity and Born charges with their ground state (8 atoms, 147 k-points, 147-point k-mesh for the density and further k-points of its own for the field's response): 68 s on 16 vCPUs (AMD EPYC).", "pydefect, finite-size charge corrections, 5 runs: 3 s each on 4 vCPUs (AMD EPYC), summing to 15 s.", "Its runs, timed or not, include those on the perfect crystal, and any on an element, but not those behind its hull of competing phases."]}}